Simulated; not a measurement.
{"formula": "VAl10", "space_group": "Fd-3m", "property": "surface energy and work function", "of": {"face": "(1 0 0)", "terminations": ["4 Al, with Al at 0.64 Å beneath it as cut", "2 Al, with 4 Al at 0.74 Å beneath it as cut"]}, "method": {"name": "r²SCAN on a slab", "program": "dft", "known_error": "In our r²SCAN tests, work functions were 0.2 eV too low on average and up to 0.7 (37 faces of 16 crystals), and five elements' mean surface energies within 21% of measurement; compounds' are untested."}, "notes": ["The surface stress is rough: in our test on one face of a metal, it went from 0.8 to 1.9 N/m with the mesh and the thickness.", "The cut parts a slightly buckled plane of atoms, and a face that ends in the whole plane can have very different values.", "The cut breaks 37.0 Al–Al (2.65 to 3.05 Å) and 5.8 V–Al (2.54 to 2.81 Å) bonds per nm², for the two new faces together.", "The slab's two sides differ, so its energy and stress are their means, and any pair of numbers is in the order of the terminations.", "The slab is bare and stoichiometric. A learned potential (PET-OMat) chose its cut and starting positions, from which r²SCAN relaxed it, with its middle held. A reconstruction may have been missed, and no other thickness was tried."], "values": {"mean_surface_energy_J_per_m2": 1.21, "work_function_eV": [4.36, 4.57], "mean_tensile_surface_stress_averaged_over_directions_N_per_m": 2.4, "outer_atoms_move_out_from_slab_middle_A": [{"Al": -0.03}, {"Al": 0.01}]}, "structure": {"origin_choice": 2, "cell": {"a": 14.336}, "sites": [["V", "16c", 0, 0, 0], ["Al", "16d", 0.5, 0.5, 0.5], ["Al", "48f", 0.2648, 0.125, 0.125], ["Al", "96g", 0.0597, 0.0597, 0.8233]], "relaxed_in": "r²SCAN", "starting_structure": "a calculated one from the Materials Project", "slab": {"atoms": 88, "thickness_A": 14.3, "surface_cell": {"a": 10.14, "b": 10.14, "gamma": 90.0}}}, "ground_state": {"method": "r²SCAN", "program": "dft", "energy_above_hull_meV_per_atom": 25, "magnetic_order": "none"}, "notes_on_the_results": {"notes": ["Another cut of this face gives 1.28 J/m²."]}, "run_times": {"this_property": ["The learned potential PET-OMat, first guess at the structure, which DFT may not use (44 atoms): 8 s on 4 vCPUs (Intel Xeon).", "The learned potential PET-OMat, screening and relaxations of candidate slabs, 5 runs: from 9 s (at most 112 atoms) to 4.3 min (at most 200 atoms, 5 faces) on 16 vCPUs, summing to 9.7 min.", "r²SCAN relaxation in a fixed cell, 5 runs (cell with vacuum): from 2.0 min (88 atoms, 16 k-points, 4 steps) to 17 min (132 atoms, 12 k-points, 5 steps) on 16 vCPUs (AMD EPYC), summing to 47 min.", "r²SCAN single point, 8 runs: from 51 s (44 atoms, 288 k-points) to 9.4 min (132 atoms, 24 k-points, cell with vacuum) on 16 vCPUs, summing to 30 min.", "Together these used 23 vCPU-hours.", "These runs were for 5 cuts of its faces together."]}}